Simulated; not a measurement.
{"formula": "NaRuO2F2", "space_group": "P2_1/c", "property": "band gap", "method": {"name": "HSE06, without phonons or spin–orbit coupling", "program": "dft", "known_error": "In our one test on a magnet of a 4d or 5d metal HSE06's gap was about 2 eV wider than the measured one, and in 44 magnetic insulators of 3d metals it missed by 0.7 eV on average."}, "notes": ["HSE06's band edges were sought on its k-mesh, at points where the ground state's bands lie at or near their edges, and where its own levels pointed to a narrower gap. So a place that symmetry doesn't fix is usually taken from those bands, and is only rough.", "Coordinates of k are in the reciprocal axes of the conventional cell.", "The remaining notes are on the crystal's structure and ground state.", "r²SCAN can choose the wrong magnetic order, or give one to a crystal that really has none."], "caution": "The crystal's structure or ground state is in some doubt; see the notes after the results.", "values": {"band_gap_eV": 1.79, "gap_type": "indirect", "valence_top_at": "near k = (0.29, 0.29, −0.24)", "conduction_bottom_at": "Γ", "least_direct_gap_eV": 1.92, "least_direct_gap_at": "Γ"}, "structure": {"cell": {"a": 7.925, "b": 5.258, "c": 7.184, "beta": 100.61}, "sites": [["Na", "4e", 0.1356, 0.208, 0.3891], ["Ru", "4e", 0.3505, 0.7356, 0.2101], ["O", "4e", 0.3339, 0.6424, 0.9512], ["O", "4e", 0.4589, 0.0636, 0.8047], ["F", "4e", 0.1291, 0.5449, 0.1904], ["F", "4e", 0.1969, 0.0235, 0.1218]], "relaxed_in": "r²SCAN", "starting_structure": "a guess, made by putting other elements into another crystal's structure, and relaxing or resizing it with learned potentials"}, "ground_state": {"method": "r²SCAN", "program": "dft", "energy_above_hull_meV_per_atom": 0, "band_gap_eV": 0.68, "magnetic_order": "antiferromagnetic"}, "notes_on_the_results": {"notes": ["The remaining notes are on the crystal's structure and ground state.", "The ground state leaves out spin–orbit coupling, which is strong on Ru, and can change or remove the moments, and with them the order and any gap."]}, "run_times": {"this_property": ["HSE06 single point with band energies (24 atoms, 24 k-points, bands at 7 k-points, spin-polarised): 90 s on 16 vCPUs (Intel Xeon)."]}}